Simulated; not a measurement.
{"series": "A film of polar (Pca2₁) Hf₀.₅Zr₀.₅O₂, at the polar bulk's lattice, between W-ended WN(0001) electrodes", "what_changes": "the film's orientation", "about": "These values are gathered from the members' own records, and the series may have further members that aren't given here. A pair of members is compared in the methods that have both. The methods disagree on it if two put it in opposite orders, each by more than any stated margin, and it's otherwise too close to tell if one is within that margin. Signs are counted likewise. A percentage is null where the mean size is within the margin. Agreement between methods doesn't show that they're right.", "quantities": [{"quantity": "the electron barrier at the top electrode, with the polarisation pointing towards it, with HSE06's band edges, in eV", "methods_and_checks": ["Each is a shorted, periodic stack at 0 K, relaxed in r²SCAN+rVV10 in VASP from one domain, with interfaces that the learned potential PET-MAD proposed. The other methods are single points on that structure. The electrodes are strained onto the film, by amounts and in cells that can differ between members. An alloy is one ordered arrangement. A stack with an electrode of pure Fe, Co or Ni has collinear spin, and any other has no spin, even if it's magnetic. A barrier is the distance from the Fermi level to the film's band edge, extrapolated to its outermost cations along the straight line of the electrostatic potential at its middle's atoms, whose slope is the field. In a polar (001) fluorite that line is fitted with a tail from each face, which falls to 31% a plane, so its field is the one that the middle would have without the faces' distortions. The values with HSE06's edges are r²SCAN+rVV10's, moved by HSE06's shift of the edge in the film's bulk, so for one bulk their changes are r²SCAN+rVV10's own. These ideal interfaces miss our marks against measured ones, which are rough, oxidised and full of defects. Our 52 barriers with HSE06's edges are a mean of 0.6 eV (28%) off, counting three that we couldn't calculate as wholly wrong, and their changes between electrodes 0.47 eV (94%), with 71% of signs right. In GaN the Fermi level always came out too near the valence band, by up to 1.2 eV. In our own tests, HSE06 in the whole stack differed from its edges alone by a mean of 0.15 eV, and by up to 0.7 (25%). An electrode twice as thick moved two stacks' barriers by up to 0.07 eV (3%), and Quantum ESPRESSO matched VASP's PBEsol barriers to a mean of 0.01 eV (under 1%). Faces of nearly the same energy can have very different barriers, and the search can miss a lower one. Between HfO₂, Hf₀.₅Zr₀.₅O₂ and ZrO₂ on one electrode, beyond the usual shift between those films, 30% of the barriers differed by over 0.25 eV (14% of their mean), and the worst by 2.5 eV, which can reverse the change on switching. So such a difference may come from the face that was found, and not from the film or electrode."], "members": [{"member": "(001), 8 cation planes thick", "note": "Its cell has 26 Å², with an electrode strained by up to 7%. It has doubts on spin.", "HSE06's edges on r²SCAN+rVV10's line-up": 2.65}, {"member": "(111), 6 cation planes thick", "note": "Its cell has 45 Å², with an electrode strained by up to 5%.", "HSE06's edges on r²SCAN+rVV10's line-up": 2.41}]}, {"quantity": "the electron barrier at the top electrode, with the polarisation pointing towards it, in eV", "methods_and_checks": ["Each is a shorted, periodic stack at 0 K, relaxed in r²SCAN+rVV10 in VASP from one domain, with interfaces that the learned potential PET-MAD proposed. The other methods are single points on that structure. The electrodes are strained onto the film, by amounts and in cells that can differ between members. An alloy is one ordered arrangement. A stack with an electrode of pure Fe, Co or Ni has collinear spin, and any other has no spin, even if it's magnetic. A barrier is the distance from the Fermi level to the film's band edge, extrapolated to its outermost cations along the straight line of the electrostatic potential at its middle's atoms, whose slope is the field. In a polar (001) fluorite that line is fitted with a tail from each face, which falls to 31% a plane, so its field is the one that the middle would have without the faces' distortions. These ideal interfaces miss our marks against measured ones, which are rough, oxidised and full of defects. Our 52 barriers with HSE06's edges are a mean of 0.6 eV (28%) off, counting three that we couldn't calculate as wholly wrong, and their changes between electrodes 0.47 eV (94%), with 71% of signs right. In GaN the Fermi level always came out too near the valence band, by up to 1.2 eV. In our own tests, HSE06 in the whole stack differed from its edges alone by a mean of 0.15 eV, and by up to 0.7 (25%). An electrode twice as thick moved two stacks' barriers by up to 0.07 eV (3%), and Quantum ESPRESSO matched VASP's PBEsol barriers to a mean of 0.01 eV (under 1%). Faces of nearly the same energy can have very different barriers, and the search can miss a lower one. Between HfO₂, Hf₀.₅Zr₀.₅O₂ and ZrO₂ on one electrode, beyond the usual shift between those films, 30% of the barriers differed by over 0.25 eV (14% of their mean), and the worst by 2.5 eV, which can reverse the change on switching. So such a difference may come from the face that was found, and not from the film or electrode."], "members": [{"member": "(001), 8 cation planes thick", "note": "Its cell has 26 Å², with an electrode strained by up to 7%. It has doubts on spin.", "r²SCAN+rVV10": 2.23, "PBEsol": 1.94, "LDA": 1.88, "RPBE": 2.02, "TASK": 2.61}, {"member": "(111), 6 cation planes thick", "note": "Its cell has 45 Å², with an electrode strained by up to 5%.", "r²SCAN+rVV10": 1.99, "PBEsol": 1.71, "LDA": 1.66, "RPBE": 1.78, "TASK": 2.36}], "agreement": {"margin": 0.05, "all methods": {"on_each_member's_sign": {"agree": 2, "disagree": 0}, "on_each_pair's_order": {"agree": 1, "disagree": 0}}, "PBEsol against r²SCAN+rVV10": {"on_each_member's_sign": {"agree": 2, "disagree": 0}, "on_each_pair's_order": {"agree": 1, "disagree": 0}, "mean_difference": -0.285, "mean_absolute_difference_as_percent_of_the_mean_size": 13.5, "mean_absolute_difference_in_changes_between_members_as_percent_of_their_mean_size": 4.2}, "LDA against r²SCAN+rVV10": {"on_each_member's_sign": {"agree": 2, "disagree": 0}, "on_each_pair's_order": {"agree": 1, "disagree": 0}, "mean_difference": -0.34, "mean_absolute_difference_as_percent_of_the_mean_size": 16.1, "mean_absolute_difference_in_changes_between_members_as_percent_of_their_mean_size": 8.3}, "RPBE against r²SCAN+rVV10": {"on_each_member's_sign": {"agree": 2, "disagree": 0}, "on_each_pair's_order": {"agree": 1, "disagree": 0}, "mean_difference": -0.21, "mean_absolute_difference_as_percent_of_the_mean_size": 10.0, "mean_absolute_difference_in_changes_between_members_as_percent_of_their_mean_size": 0.0}, "TASK against r²SCAN+rVV10": {"on_each_member's_sign": {"agree": 2, "disagree": 0}, "on_each_pair's_order": {"agree": 1, "disagree": 0}, "mean_difference": 0.375, "mean_absolute_difference_as_percent_of_the_mean_size": 17.8, "mean_absolute_difference_in_changes_between_members_as_percent_of_their_mean_size": 4.2}}}, {"quantity": "the electron barrier at the top electrode, with the polarisation pointing away from it, with HSE06's band edges, in eV", "methods_and_checks": ["Each is a shorted, periodic stack at 0 K, relaxed in r²SCAN+rVV10 in VASP from one domain, with interfaces that the learned potential PET-MAD proposed. The other methods are single points on that structure. The electrodes are strained onto the film, by amounts and in cells that can differ between members. An alloy is one ordered arrangement. A stack with an electrode of pure Fe, Co or Ni has collinear spin, and any other has no spin, even if it's magnetic. A barrier is the distance from the Fermi level to the film's band edge, extrapolated to its outermost cations along the straight line of the electrostatic potential at its middle's atoms, whose slope is the field. In a polar (001) fluorite that line is fitted with a tail from each face, which falls to 31% a plane, so its field is the one that the middle would have without the faces' distortions. The values with HSE06's edges are r²SCAN+rVV10's, moved by HSE06's shift of the edge in the film's bulk, so for one bulk their changes are r²SCAN+rVV10's own. These ideal interfaces miss our marks against measured ones, which are rough, oxidised and full of defects. Our 52 barriers with HSE06's edges are a mean of 0.6 eV (28%) off, counting three that we couldn't calculate as wholly wrong, and their changes between electrodes 0.47 eV (94%), with 71% of signs right. In GaN the Fermi level always came out too near the valence band, by up to 1.2 eV. In our own tests, HSE06 in the whole stack differed from its edges alone by a mean of 0.15 eV, and by up to 0.7 (25%). An electrode twice as thick moved two stacks' barriers by up to 0.07 eV (3%), and Quantum ESPRESSO matched VASP's PBEsol barriers to a mean of 0.01 eV (under 1%). Faces of nearly the same energy can have very different barriers, and the search can miss a lower one. Between HfO₂, Hf₀.₅Zr₀.₅O₂ and ZrO₂ on one electrode, beyond the usual shift between those films, 30% of the barriers differed by over 0.25 eV (14% of their mean), and the worst by 2.5 eV, which can reverse the change on switching. So such a difference may come from the face that was found, and not from the film or electrode."], "members": [{"member": "(001), 8 cation planes thick", "note": "Its cell has 26 Å², with an electrode strained by up to 7%. It has doubts on spin.", "HSE06's edges on r²SCAN+rVV10's line-up": 2.49}, {"member": "(111), 6 cation planes thick", "note": "Its cell has 45 Å², with an electrode strained by up to 5%.", "HSE06's edges on r²SCAN+rVV10's line-up": 1.78}]}, {"quantity": "the electron barrier at the top electrode, with the polarisation pointing away from it, in eV", "methods_and_checks": ["Each is a shorted, periodic stack at 0 K, relaxed in r²SCAN+rVV10 in VASP from one domain, with interfaces that the learned potential PET-MAD proposed. The other methods are single points on that structure. The electrodes are strained onto the film, by amounts and in cells that can differ between members. An alloy is one ordered arrangement. A stack with an electrode of pure Fe, Co or Ni has collinear spin, and any other has no spin, even if it's magnetic. A barrier is the distance from the Fermi level to the film's band edge, extrapolated to its outermost cations along the straight line of the electrostatic potential at its middle's atoms, whose slope is the field. In a polar (001) fluorite that line is fitted with a tail from each face, which falls to 31% a plane, so its field is the one that the middle would have without the faces' distortions. These ideal interfaces miss our marks against measured ones, which are rough, oxidised and full of defects. Our 52 barriers with HSE06's edges are a mean of 0.6 eV (28%) off, counting three that we couldn't calculate as wholly wrong, and their changes between electrodes 0.47 eV (94%), with 71% of signs right. In GaN the Fermi level always came out too near the valence band, by up to 1.2 eV. In our own tests, HSE06 in the whole stack differed from its edges alone by a mean of 0.15 eV, and by up to 0.7 (25%). An electrode twice as thick moved two stacks' barriers by up to 0.07 eV (3%), and Quantum ESPRESSO matched VASP's PBEsol barriers to a mean of 0.01 eV (under 1%). Faces of nearly the same energy can have very different barriers, and the search can miss a lower one. Between HfO₂, Hf₀.₅Zr₀.₅O₂ and ZrO₂ on one electrode, beyond the usual shift between those films, 30% of the barriers differed by over 0.25 eV (14% of their mean), and the worst by 2.5 eV, which can reverse the change on switching. So such a difference may come from the face that was found, and not from the film or electrode."], "members": [{"member": "(001), 8 cation planes thick", "note": "Its cell has 26 Å², with an electrode strained by up to 7%. It has doubts on spin.", "r²SCAN+rVV10": 2.07, "PBEsol": 1.79, "LDA": 1.74, "RPBE": 1.85, "TASK": 2.45}, {"member": "(111), 6 cation planes thick", "note": "Its cell has 45 Å², with an electrode strained by up to 5%.", "r²SCAN+rVV10": 1.36, "PBEsol": 1.14, "LDA": 1.09, "RPBE": 1.2, "TASK": 1.69}], "agreement": {"margin": 0.05, "all methods": {"on_each_member's_sign": {"agree": 2, "disagree": 0}, "on_each_pair's_order": {"agree": 1, "disagree": 0}}, "PBEsol against r²SCAN+rVV10": {"on_each_member's_sign": {"agree": 2, "disagree": 0}, "on_each_pair's_order": {"agree": 1, "disagree": 0}, "mean_difference": -0.25, "mean_absolute_difference_as_percent_of_the_mean_size": 14.6, "mean_absolute_difference_in_changes_between_members_as_percent_of_their_mean_size": 8.5}, "LDA against r²SCAN+rVV10": {"on_each_member's_sign": {"agree": 2, "disagree": 0}, "on_each_pair's_order": {"agree": 1, "disagree": 0}, "mean_difference": -0.3, "mean_absolute_difference_as_percent_of_the_mean_size": 17.5, "mean_absolute_difference_in_changes_between_members_as_percent_of_their_mean_size": 8.5}, "RPBE against r²SCAN+rVV10": {"on_each_member's_sign": {"agree": 2, "disagree": 0}, "on_each_pair's_order": {"agree": 1, "disagree": 0}, "mean_difference": -0.19, "mean_absolute_difference_as_percent_of_the_mean_size": 11.1, "mean_absolute_difference_in_changes_between_members_as_percent_of_their_mean_size": 8.5}, "TASK against r²SCAN+rVV10": {"on_each_member's_sign": {"agree": 2, "disagree": 0}, "on_each_pair's_order": {"agree": 1, "disagree": 0}, "mean_difference": 0.355, "mean_absolute_difference_as_percent_of_the_mean_size": 20.7, "mean_absolute_difference_in_changes_between_members_as_percent_of_their_mean_size": 7.0}}}, {"quantity": "the upward polarisation in the film's middle, as a share of the bulk's at the same strain, after relaxing from the upward state", "methods_and_checks": ["Each is a shorted, periodic stack at 0 K, relaxed in r²SCAN+rVV10 in VASP from one domain, with interfaces that the learned potential PET-MAD proposed. The other methods are single points on that structure. The electrodes are strained onto the film, by amounts and in cells that can differ between members. An alloy is one ordered arrangement. A stack with an electrode of pure Fe, Co or Ni has collinear spin, and any other has no spin, even if it's magnetic. The barriers' changes on switching also miss our mark. Eight are a mean of 0.7 eV (130%) from measured ones, which is worse than guessing no change. SrRuO₃'s screening length on BaTiO₃ is 2.1 and 3.4 times two measured ones. An electrode twice as thick moved two stacks' changes by 0.05 eV (14 and 10%). Faces of nearly the same energy can have very different barriers, and the search can miss a lower one. Between HfO₂, Hf₀.₅Zr₀.₅O₂ and ZrO₂ on one electrode, beyond the usual shift between those films, 30% of the barriers differed by over 0.25 eV (14% of their mean), and the worst by 2.5 eV, which can reverse the change on switching. So such a difference may come from the face that was found, and not from the film or electrode."], "members": [{"member": "(001), 8 cation planes thick", "note": "Its cell has 26 Å², with an electrode strained by up to 7%. It has doubts on spin.", "r²SCAN+rVV10": 1.01}, {"member": "(111), 6 cation planes thick", "note": "Its cell has 45 Å², with an electrode strained by up to 5%.", "r²SCAN+rVV10": 1.22}]}, {"quantity": "the top electrode's electron barrier with the polarisation pointing away from it, less that with it pointing towards it, in eV", "methods_and_checks": ["Each is a shorted, periodic stack at 0 K, relaxed in r²SCAN+rVV10 in VASP from one domain, with interfaces that the learned potential PET-MAD proposed. The other methods are single points on that structure. The electrodes are strained onto the film, by amounts and in cells that can differ between members. An alloy is one ordered arrangement. A stack with an electrode of pure Fe, Co or Ni has collinear spin, and any other has no spin, even if it's magnetic. A barrier is the distance from the Fermi level to the film's band edge, extrapolated to its outermost cations along the straight line of the electrostatic potential at its middle's atoms, whose slope is the field. In a polar (001) fluorite that line is fitted with a tail from each face, which falls to 31% a plane, so its field is the one that the middle would have without the faces' distortions. A cubic electrode on a perovskite starts from one registry in both polarities, and otherwise each polarity has its own lowest interfaces. A change in their bonding can outweigh the imperfect screening, and reverse the sign. The barriers' changes on switching also miss our mark. Eight are a mean of 0.7 eV (130%) from measured ones, which is worse than guessing no change. SrRuO₃'s screening length on BaTiO₃ is 2.1 and 3.4 times two measured ones. An electrode twice as thick moved two stacks' changes by 0.05 eV (14 and 10%). Faces of nearly the same energy can have very different barriers, and the search can miss a lower one. Between HfO₂, Hf₀.₅Zr₀.₅O₂ and ZrO₂ on one electrode, beyond the usual shift between those films, 30% of the barriers differed by over 0.25 eV (14% of their mean), and the worst by 2.5 eV, which can reverse the change on switching. So such a difference may come from the face that was found, and not from the film or electrode."], "members": [{"member": "(001), 8 cation planes thick", "note": "Its cell has 26 Å², with an electrode strained by up to 7%. It has doubts on spin.", "r²SCAN+rVV10": -0.16, "PBEsol": -0.15, "LDA": -0.15, "RPBE": -0.16, "TASK": -0.16}, {"member": "(111), 6 cation planes thick", "note": "Its cell has 45 Å², with an electrode strained by up to 5%.", "r²SCAN+rVV10": -0.63, "PBEsol": -0.57, "LDA": -0.57, "RPBE": -0.58, "TASK": -0.67}], "agreement": {"margin": 0.05, "all methods": {"on_each_member's_sign": {"agree": 2, "disagree": 0}, "on_each_pair's_order": {"agree": 1, "disagree": 0}}, "PBEsol against r²SCAN+rVV10": {"on_each_member's_sign": {"agree": 2, "disagree": 0}, "on_each_pair's_order": {"agree": 1, "disagree": 0}, "mean_difference": 0.035, "mean_absolute_difference_as_percent_of_the_mean_size": 8.9, "mean_absolute_difference_in_changes_between_members_as_percent_of_their_mean_size": 10.6}, "LDA against r²SCAN+rVV10": {"on_each_member's_sign": {"agree": 2, "disagree": 0}, "on_each_pair's_order": {"agree": 1, "disagree": 0}, "mean_difference": 0.035, "mean_absolute_difference_as_percent_of_the_mean_size": 8.9, "mean_absolute_difference_in_changes_between_members_as_percent_of_their_mean_size": 10.6}, "RPBE against r²SCAN+rVV10": {"on_each_member's_sign": {"agree": 2, "disagree": 0}, "on_each_pair's_order": {"agree": 1, "disagree": 0}, "mean_difference": 0.025, "mean_absolute_difference_as_percent_of_the_mean_size": 6.3, "mean_absolute_difference_in_changes_between_members_as_percent_of_their_mean_size": 10.6}, "TASK against r²SCAN+rVV10": {"on_each_member's_sign": {"agree": 2, "disagree": 0}, "on_each_pair's_order": {"agree": 1, "disagree": 0}, "mean_difference": -0.02, "mean_absolute_difference_as_percent_of_the_mean_size": 5.1, "mean_absolute_difference_in_changes_between_members_as_percent_of_their_mean_size": 8.5}}}, {"quantity": "the top electrode's effective screening length, in Å", "methods_and_checks": ["Each is a shorted, periodic stack at 0 K, relaxed in r²SCAN+rVV10 in VASP from one domain, with interfaces that the learned potential PET-MAD proposed. The other methods are single points on that structure. The electrodes are strained onto the film, by amounts and in cells that can differ between members. An alloy is one ordered arrangement. A stack with an electrode of pure Fe, Co or Ni has collinear spin, and any other has no spin, even if it's magnetic. A barrier is the distance from the Fermi level to the film's band edge, extrapolated to its outermost cations along the straight line of the electrostatic potential at its middle's atoms, whose slope is the field. In a polar (001) fluorite that line is fitted with a tail from each face, which falls to 31% a plane, so its field is the one that the middle would have without the faces' distortions. The effective screening length is ε₀ times the barrier's change on switching, over the displacement field's. A cubic electrode on a perovskite starts from one registry in both polarities, and otherwise each polarity has its own lowest interfaces. A change in their bonding can outweigh the imperfect screening, and reverse the sign. The barriers' changes on switching also miss our mark. Eight are a mean of 0.7 eV (130%) from measured ones, which is worse than guessing no change. SrRuO₃'s screening length on BaTiO₃ is 2.1 and 3.4 times two measured ones. An electrode twice as thick moved two stacks' changes by 0.05 eV (14 and 10%). Faces of nearly the same energy can have very different barriers, and the search can miss a lower one. Between HfO₂, Hf₀.₅Zr₀.₅O₂ and ZrO₂ on one electrode, beyond the usual shift between those films, 30% of the barriers differed by over 0.25 eV (14% of their mean), and the worst by 2.5 eV, which can reverse the change on switching. So such a difference may come from the face that was found, and not from the film or electrode."], "members": [{"member": "(001), 8 cation planes thick", "note": "Its cell has 26 Å², with an electrode strained by up to 7%. It has doubts on spin.", "r²SCAN+rVV10": -0.013}, {"member": "(111), 6 cation planes thick", "note": "Its cell has 45 Å², with an electrode strained by up to 5%.", "r²SCAN+rVV10": -0.068}]}, {"quantity": "the field along the polarisation, in MV/cm", "methods_and_checks": ["Each is a shorted, periodic stack at 0 K, relaxed in r²SCAN+rVV10 in VASP from one domain, with interfaces that the learned potential PET-MAD proposed. The other methods are single points on that structure. The electrodes are strained onto the film, by amounts and in cells that can differ between members. An alloy is one ordered arrangement. A stack with an electrode of pure Fe, Co or Ni has collinear spin, and any other has no spin, even if it's magnetic. A barrier is the distance from the Fermi level to the film's band edge, extrapolated to its outermost cations along the straight line of the electrostatic potential at its middle's atoms, whose slope is the field. In a polar (001) fluorite that line is fitted with a tail from each face, which falls to 31% a plane, so its field is the one that the middle would have without the faces' distortions. A cubic electrode on a perovskite starts from one registry in both polarities, and otherwise each polarity has its own lowest interfaces. A change in their bonding can outweigh the imperfect screening, and reverse the sign. The barriers' changes on switching also miss our mark. Eight are a mean of 0.7 eV (130%) from measured ones, which is worse than guessing no change. SrRuO₃'s screening length on BaTiO₃ is 2.1 and 3.4 times two measured ones. An electrode twice as thick moved two stacks' changes by 0.05 eV (14 and 10%). Faces of nearly the same energy can have very different barriers, and the search can miss a lower one. Between HfO₂, Hf₀.₅Zr₀.₅O₂ and ZrO₂ on one electrode, beyond the usual shift between those films, 30% of the barriers differed by over 0.25 eV (14% of their mean), and the worst by 2.5 eV, which can reverse the change on switching. So such a difference may come from the face that was found, and not from the film or electrode."], "members": [{"member": "(001), 8 cation planes thick", "note": "Its cell has 26 Å², with an electrode strained by up to 7%. It has doubts on spin.", "r²SCAN+rVV10": 0.91, "PBEsol": 0.84, "LDA": 0.82, "RPBE": 0.92, "TASK": 0.92}, {"member": "(111), 6 cation planes thick", "note": "Its cell has 45 Å², with an electrode strained by up to 5%.", "r²SCAN+rVV10": 4.27, "PBEsol": 3.87, "LDA": 3.83, "RPBE": 3.91, "TASK": 4.56}], "agreement": {"margin": 0.3, "all methods": {"on_each_member's_sign": {"agree": 2, "disagree": 0}, "on_each_pair's_order": {"agree": 1, "disagree": 0}}, "PBEsol against r²SCAN+rVV10": {"on_each_member's_sign": {"agree": 2, "disagree": 0}, "on_each_pair's_order": {"agree": 1, "disagree": 0}, "mean_difference": -0.235, "mean_absolute_difference_as_percent_of_the_mean_size": 9.1, "mean_absolute_difference_in_changes_between_members_as_percent_of_their_mean_size": 9.8}, "LDA against r²SCAN+rVV10": {"on_each_member's_sign": {"agree": 2, "disagree": 0}, "on_each_pair's_order": {"agree": 1, "disagree": 0}, "mean_difference": -0.265, "mean_absolute_difference_as_percent_of_the_mean_size": 10.2, "mean_absolute_difference_in_changes_between_members_as_percent_of_their_mean_size": 10.4}, "RPBE against r²SCAN+rVV10": {"on_each_member's_sign": {"agree": 2, "disagree": 0}, "on_each_pair's_order": {"agree": 1, "disagree": 0}, "mean_difference": -0.175, "mean_absolute_difference_as_percent_of_the_mean_size": 7.1, "mean_absolute_difference_in_changes_between_members_as_percent_of_their_mean_size": 11.0}, "TASK against r²SCAN+rVV10": {"on_each_member's_sign": {"agree": 2, "disagree": 0}, "on_each_pair's_order": {"agree": 1, "disagree": 0}, "mean_difference": 0.15, "mean_absolute_difference_as_percent_of_the_mean_size": 5.8, "mean_absolute_difference_in_changes_between_members_as_percent_of_their_mean_size": 8.3}}}]}